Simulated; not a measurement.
{"formula": "InAl3N4", "space_group": "Cm", "property": "point defect", "of": {"defect": "C on N's site", "site": ["N", "2a", 0.6861, 0, 0.6944]}, "method": {"name": "r²SCAN supercell at one k-point, searched from several starting structures in PBEsol, corrected for its size, and set against HSE06's band edges", "program": "VASP 6.6.1, with our DFT code for the band edges and the permittivity, and pydefect 0.10.1 for the correction", "known_error": "Twenty-four acceptors' levels were 0.26 eV from measured ones on average, and mostly too deep; formation energies were 0.5 eV off for Schottky and Frenkel pairs, nearly all in halides, and a like calculation of neutral oxygen vacancies was 0.8 eV off."}, "notes": ["The remaining notes are on the crystal's structure and ground state.", "The gap in r²SCAN is typically 20 to 30% too narrow, by our tests."], "caution": "Some of these results are doubtful; see the notes after them.", "structure": {"cell": {"a": 11.774, "b": 3.202, "c": 5.575, "beta": 117.84}, "sites": [["In", "2a", 0, 0, 0], ["Al", "2a", 0.2443, 0, 0.5813], ["Al", "2a", 0.4968, 0, 0.5036], ["Al", "2a", 0.7546, 0, 0.0932], ["N", "2a", 0.2037, 0, 0.2049], ["N", "2a", 0.4232, 0, 0.734], ["N", "2a", 0.6861, 0, 0.6944], ["N", "2a", 0.9375, 0, 0.2983]], "relaxed_in": "r²SCAN", "starting_structure": "an ordered model of a disordered alloy, made by putting other elements into a structure from the Materials Project or the Crystallography Open Database and relaxing it with the learned potential PET-OMat"}, "values": {"host_band_gap_eV": 3.5, "stable_charges": [1, 0, -1], "transition_levels": [{"charges": "+1/0", "above_valence_band_eV": 0.49, "below_conduction_band_eV": 3.01}, {"charges": "0/-1", "above_valence_band_eV": 1.25, "below_conduction_band_eV": 2.26}], "formation_energy_with_fermi_level_at_valence_band_top_eV": {"+1": 3.78, "0": 4.27, "-1": 5.52}, "formation_energy_with_fermi_level_in_mid_gap_eV": 3.77, "growth_for_these_energies": {"chemical_potentials_from_elements_at_0_K_eV": {"C": 0.0, "N": -0.2}, "in_equilibrium_with": ["the phases into which the crystal would decompose, in its place", "elemental C", "elemental In", "solid AlN from the Materials Project"]}, "unpaired_electrons": {"+1": 2, "0": 1, "-1": 0}, "capture_of_a_carrier": {"charge_before": 0, "captures": "electron", "zero_phonon_line_eV": 2.26, "relaxation_energy_eV": 0.76, "mean_phonon_energy_meV": 72, "huang_rhys_factor": 10.6, "classical_barrier_to_nonradiative_capture_eV": 0.73, "emission_peak_if_radiative_eV": 1.49, "emission_width_at_300_K_eV": 0.59}}, "ground_state": {"method": "r²SCAN", "program": "our DFT code", "energy_above_hull_meV_per_atom": 85, "magnetic_order": "none"}, "repeats": [{"of": "the study of a defect", "report": ["With r²SCAN, our DFT code recomputed the charge states that are stable or nearly so, on VASP's structures, with its own PAW files and elemental energies. The conditions of growth, the permittivity and HSE06's shift of the band edges weren't recomputed. Our DFT code's orbitals weren't examined, so VASP's runs decide which states count, and which of them move with a band edge. VASP's values are in brackets. Counting from the valence-band top, it has (+1/0) at 0.51 eV (0.49 eV); (0/−1) at 1.25 eV (1.24 eV). The defect's formation energy in mid-gap is 3.79 eV (3.77 eV), and its emission peaks at 1.50 eV (1.49 eV). The band is 0.58 eV wide (0.59 eV) at 300 K, but that keeps the phonons' energy from VASP's forces. The light is that of the transition that was picked from VASP's levels, and its relaxation is 0.75 eV (0.76 eV)."], "run_times": {"this_calculation": ["Our DFT code, r²SCAN single point, 5 runs (72 atoms, 1 k-point): from 13 s (charged cell) to 23 s (spin-polarised) on 4 vCPUs (AMD EPYC), summing to 85 s.", "pydefect, finite-size charge corrections, 3 runs: 2 s each on 4 vCPUs (Intel Xeon), summing to 6 s.", "Our DFT code, r²SCAN single point with band energies (8 atoms, 225 k-points, bands at 26 k-points): 8 s on 4 vCPUs (AMD EPYC).", "Together these used 6.6 vCPU-minutes."]}}], "notes_on_the_results": {"notes": ["Charges from +1 to −1 were calculated, in a supercell of 72 atoms whose images lie 9.6 Å apart. There, at one mean-value k-point, away from Γ, VASP relaxed nine defect structures with PBEsol, and then, with r²SCAN, the best at each charge that the defect held. A relaxation stops, often at its first step in the second functional, once it is predicted to gain under 4 meV more in the first or 8 meV in the second, and that gain is counted. One that runs out of steps may have up to 50 meV left. The size correction (after Kumagai and Oba) uses a static permittivity of 8.7 to 9.7 by axis. Of three sites it is on the one that is lowest at a charge of −1, by 0.22 and 0.41 eV in PBEsol. Its other charges were started only there, and on another site its levels may differ. Of the four sites that N has, only three were calculated.", "Aligned by the mean electrostatic potential, HSE06's valence-band top lies 0.62 eV below r²SCAN's, and its conduction-band bottom 0.11 eV above r²SCAN's, whose gap is 2.77 eV with the supercell's settings. Unless it is said below, a deep level stays put while those edges move, so its depth changes by that edge's shift.", "At a charge of −1, it has 4 Al at 1.97 Å, where N had 4 Al at 1.97 Å. At a charge of 0, with one unpaired electron and 52% of the atoms' spin on one C, it has 4 Al at 2.01 to 2.08 Å, where N had 4 Al at 1.97 Å. At a charge of +1, with two unpaired electrons and 44% of the atoms' spin on one C, it has 4 Al at 2.04 to 2.17 Å, where N had 4 Al at 1.97 Å.", "By these energies the crystal can't form from N₂ at 1000 K and 1 bar (−1.03 eV for N), so, of the growths that its competing phases allow, the one that needs the least of that gas is taken, whether or not it is the best. These energies put the crystal 85 meV per atom above its competing phases of other formulas, so it is taken as level with them, which narrows the chemical potentials' range or fixes them.", "At a charge of 0 the defect can capture an electron from the conduction-band bottom, which frees 2.26 eV. The atoms then move, by 1.5 amu^½ Å in mass-weighted distance, and give 0.76 eV to phonons, so the emission peaks at 1.49 eV. Of that relaxation, 0.22 eV is the correction for the cell's size, mostly for the ions' polarisation beyond it. The motion and its forces are only those within the cell. By the forces that set off that motion, the phonons' mean energy is 72 meV, and so the Huang–Rhys factor is 11. That makes the band 0.55 eV wide at half its height in the cold, and 0.59 eV at 300 K. The two states' parabolas cross 0.73 eV up, which is the classical barrier to capture without light. Any error in HSE06's gap passes into these energies. Stiff modes rule the phonons' mean energy, so the Huang–Rhys factor is a lower bound. In our tests in GaN, this method's emission peaks were 0.15 to 0.9 eV too low.", "No growth is in equilibrium with so unstable a crystal. Its own atoms' chemical potentials are on average 0.08 eV higher than those that are used, and one element's may be several times that, which would shift the formation energies, but not the levels.", "The level (+1/0) lies inside r²SCAN's own valence band, and would leave the gap if it moved with that edge to HSE06's. Each charge's spin was chosen in PBEsol, at a k-point that splits degenerate levels, so a higher one may be the true one. Only the nearest neighbours are listed, so longer bonds may be left out. HSE06 often makes so wide a gap too narrow, by a few tenths of an eV or, in the widest, by over 2 eV, so levels may lie further from one edge or both than is given, and one just inside the true gap may be missed. The edges' error also passes into the formation energies of charged states, and of those with a shallow or localised carrier."]}, "run_times": {"this_property": ["Our DFT code, r²SCAN single point (8 atoms, 96 k-points): 5 s on 4 vCPUs (AMD EPYC).", "Our DFT code, HSE06 single point with band energies (8 atoms, 108 k-points, bands at 1 k-point): 18 s on 16 vCPUs (AMD EPYC).", "Our DFT code, r²SCAN single point with band energies (8 atoms, 225 k-points, bands at 4 k-points): 6 s on 4 vCPUs (AMD EPYC).", "Our DFT code, r²SCAN DFPT Γ-point phonons, permittivity and Born charges with their ground state (8 atoms, 160 k-points, further k-points of its own for the field's response): 17 s on 16 vCPUs (AMD EPYC).", "pydefect, finite-size charge corrections, 11 runs: 2 s each on 4 vCPUs (Intel Xeon), summing to 22 s.", "Its runs, timed or not, include those on the perfect crystal, and any on an element, but not those behind its hull of competing phases."]}}